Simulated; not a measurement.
{"title": "XeF₂ breaking its Xe–F bond, on bare Ir(111)", "sort": "an etchant's dissociation", "process": "chemical etching, by neutral molecules or atoms in a vacuum, with no ions, light or solvent", "equation": "the surface + XeF₂(g) → F (on 1 Ir) + XeF (on 1 Ir)", "notation": "A star marks an atom that is bound to the rest of the solid, a dot a dangling bond, and (g) one molecule or atom in the gas.", "surface": "bare Ir(111).", "molecules": ["XeF₂, xenon difluoride"], "series": [{"series": "A molecule breaks one of its bonds on a bare surface (the surface: bare Ir(111))", "what_changes": "the etchant", "here": "XeF₂"}, {"series": "A molecule breaks one of its bonds on a bare surface (the etchant: XeF₂)", "what_changes": "the surface and its site", "here": "bare Ir(111)"}], "method": {"slab": "The slab was cut from the bulk crystal, with 4 atomic layers. The lowest 2 are held at the bulk's places. For this record DFT relaxed all but the 32 held atoms of the slab's 64 (Ir₆₄), in a periodic cell of 10.84 by 10.84 Å at 120° (1.02 nm²) that is 27.5 Å high.", "dft": "Plane-wave PAW DFT, with a cutoff of 570 eV (around which the plane waves fade out), a 3×3 mesh of k-points shifted from Γ by 0.5 and 0.5 of a step, Gaussian smearing of 0.2 eV and a dipole correction. Each gas is one molecule in a box, at the same cutoff. Structures were converged on r²SCAN+rVV10's own forces, to 0.03 eV/Å unless a doubt says otherwise, by our optimiser, in which a learned potential only chooses the next point. Each energy is then a single point with a search for lower electronic states, magnetic ones included. The values in rev-vdW-DF2 and RPBE are such single points on r²SCAN+rVV10's structures, and not those methods' own minima or saddles. RPBE has no dispersion term, so can put a state that dispersion binds, as it does a large adsorbed molecule, far too high.", "search": "Paths were searched with the potential PET-MAD (PET-MAD-S 1.6, learned from r²SCAN without spin), with D3(BJ) added. From 1 choice of reacting atoms it relaxed 80 poses with the bonds half made, tried to climb from 16 of them to saddles, and drove the bonds from 10 other starts, and found 10 paths, repeats included. One of the lowest paths was then tried in DFT. A lower path, or another reaction altogether, may exist. Any barrier between the gas and the path's start wasn't searched for in DFT. Beside those counts, a second search from 38 new starts, with another learned potential, offered DFT one further path. The lowest product was sought from poses of the whole gas, and then by 419 relaxations in another learned potential, with the fragments set down at random sites or as in like cases' products. DFT relaxed 4 of the forms that those searches gave. The times that are listed leave out those searches' runs on the potentials.", "zero_point_terms": "They are harmonic, from the vibrations of 4 atoms at and around the reacting bonds, with all the others held."}, "known_errors": ["This sort of step hasn't been checked against measurements. Where 17 saddles from the same search were set against experiments, mostly for small molecules on silicon and metals, r²SCAN+rVV10's energy from the gas was off by 0.38 eV on average (70% of their mean size), and too low in 16. In a related check of 14 measured bonds of H, O, Cl and I atoms to metals, r²SCAN+rVV10 overbound by a mean 12% (28% in the four with a halogen), where RPBE erred by 5%.", "In a random 44 steps with a whole barrier, a harder search from another seed moved that by a mean 0.04 eV (3%), and lowered no highest saddle by over 0.05 eV, but in two it found only a barrier 0.3 or 0.5 eV (5 or 48%) higher. Of eight with a partial or stray path, it lowered one by 1.05 eV (75% of those barriers' mean). Of 11 with no barrier, it gave a saddle in one. ", "Energies are electronic ones, extrapolated to no smearing, with no zero-point, thermal or entropy terms and no spin–orbit coupling. They hold for this slab and coverage, and the slab's size wasn't varied for this case.", "In tests on other adsorbates, a slab of six planes bound them more strongly than this one, by a mean 0.11 eV in r²SCAN+rVV10 (5% for CO)."], "reacting_bonds": {"mechanism_searched": "One Xe–F bond parts. The halves were drawn towards open atoms of the surface, but are free to end anywhere, or to part further.", "site_and_mechanism": "with only F drawn to Ir", "bonds_to_break": ["F66–Xe65"], "pairs_that_the_search_drew_together": ["Ir49–F66"]}, "outcome": "No barrier was found along this path. DFT followed it downhill to the reacted state. It starts 0.20 eV below the reactants apart, with the gas's nearest atom 3.4 Å from one of the surface's.", "values": [{"quantity": "barrier from the path's start to its end", "definition": "No saddle was found, in r²SCAN+rVV10. The other methods didn't test that.", "eV": {"r²SCAN+rVV10": 0.0}}, {"quantity": "reaction energy", "definition": "The energy of the path's end less that of the reactants apart. It's negative where the step releases energy. The product is the minimum in which this path ends, and may not be the lowest.", "eV": {"r²SCAN+rVV10": -1.87, "rev-vdW-DF2": -1.56, "RPBE": -0.88}, "agreement": "The slab's 2 methods with dispersion agree on the sign, and span 0.31 eV, or 17% of r²SCAN+rVV10's value. RPBE, without dispersion, has the same sign as r²SCAN+rVV10.", "zero_point_term_to_add_eV": {"r²SCAN+rVV10": 0.0}}], "notes": ["A separate search over sites and conformers found no product of this equation alone that lies more than 0.05 eV below this path's."], "states": {"about": "All of these are r²SCAN+rVV10's, unless a key names another method. An atom's number is its place in the cell, and a bonded neighbour is any atom within about 1.3 times the sum of the covalent radii, which at a saddle can be a mere contact. Energies count from the surface before the step, with any arriving gas far away. Where a molecule has no bound empty level, its LUMO is a state of its box. A d band's centre is taken from 10 eV below the Fermi level to 5 eV above. The dipole is the whole cell's, and is positive where its positive end is on top.", "in_order": [{"state": "the surface before the step", "is": "a minimum", "bonded_neighbours_Å": {"Ir49": "9 Ir at 2.68 to 2.71"}, "bader_charges_e": {"Ir49": -0.07}, "work_function_eV": 5.63, "d_band_centres_from_the_fermi_level_eV": {"Ir49": -2.39}, "dipole_e_Å": 0.01}, {"state": "the arriving gas", "is": "a molecule of XeF₂", "lengths_Å": {"F66–Xe65": 1.99}, "bonded_neighbours_Å": {"Xe65": "F66 1.99, F67 1.99", "F66": "Xe65 1.99"}, "bader_charges_e": {"Xe65": 1.21, "F66": -0.6}, "homo_lumo_gap_eV": {"r²SCAN+rVV10": 4.71}}, {"state": "the path's start", "is": "no minimum, but the point from which DFT's free relaxation began, as the potential's search placed it", "energy_eV": -0.2, "lengths_Å": {"F66–Xe65": 2.01, "Ir49–F66": 3.44}}, {"state": "the path's end", "is": "a minimum", "energy_eV": -1.87, "lengths_Å": {"F66–Xe65": 3.15, "Ir49–F66": 1.94}, "bonded_neighbours_Å": {"Ir49": "F66 1.94, 9 Ir at 2.69 to 2.75", "Xe65": "F67 2.15, Ir61 2.76", "F66": "Ir49 1.94"}, "bader_charges_e": {"Ir49": 0.33, "Xe65": 0.57, "F66": -0.6, "sum over the atoms from the gas": -0.63}, "work_function_eV": 7.1, "dipole_e_Å": -0.81, "other_bonds_since_the_reactants": "Ir61–Xe65 formed"}]}, "structures": {"about": "Positions in Å of the reacting groups and the atoms that hold them, with the vacuum along +z. The minima and saddles are r²SCAN+rVV10's. The slab is periodic in its plane, so two bonded atoms may be printed a cell apart.", "the path's start": "Ir49 0.00 6.26 12.58; Ir61 -2.71 6.26 12.57; Xe65 -0.92 6.92 17.91; F66 -0.57 6.78 15.93; F67 -1.28 7.05 19.87", "the path's end": "Ir49 0.02 6.26 12.62; Ir61 -2.73 6.26 12.63; Xe65 -2.92 6.26 15.38; F66 0.12 6.26 14.56; F67 -3.05 6.28 17.53"}, "run_times": ["search for the step's paths with the learned potential PET-MAD and D3(BJ) (67 atoms): 1,750 s on 16 vCPUs (AMD EPYC).", "starts for a second search with the learned potential PET-MAD and D3(BJ) (67 atoms): 160 s on 8 vCPUs (Intel Xeon).", "searches for saddles and their ends with a learned potential, and not DFT (67 atoms): 7 s on one shared H100.", "single points on a second search's paths with the learned potential PET-MAD and D3(BJ) (67 atoms): 36 s on 4 vCPUs (AMD EPYC).", "r²SCAN+rVV10 relaxation, with the learned potential PET-MAD choosing the steps, 5 runs (64 to 67 atoms): 321 to 657 s each on 16 vCPUs (AMD EPYC 9755, Intel Xeon).", "r²SCAN+rVV10 single point, with a search for lower electronic states, 7 runs (64 to 67 atoms): 885 to 1,878 s each on 16 vCPUs (AMD EPYC, AMD EPYC 9755, Intel Xeon Platinum 8375C, Intel Xeon Platinum 8488C).", "r²SCAN+rVV10 relaxation of a molecule in the DFT code, with the learned potential PET-MAD choosing the steps (3 atoms): 23 s on 8 vCPUs (AMD EPYC).", "r²SCAN+rVV10 single point of a molecule in the DFT code, with a search for lower electronic states (3 atoms): 21 s on 8 vCPUs (AMD EPYC).", "r²SCAN+rVV10 search for saddles and their ends in the DFT code, with the learned potential PET-MAD choosing the steps (67 atoms): 839 s on 16 vCPUs (AMD EPYC).", "rev-vdW-DF2 single point of a molecule in the DFT code, with a search for lower electronic states (3 atoms): 26 s on 8 vCPUs (Intel Xeon).", "RPBE single point of a molecule in the DFT code, with a search for lower electronic states (3 atoms): 15 s on 8 vCPUs (Intel Xeon).", "rev-vdW-DF2 single point, with a search for lower electronic states, 2 runs (64 to 67 atoms): 397 to 518 s each on 16 vCPUs (AMD EPYC).", "RPBE single point, with a search for lower electronic states, 2 runs (64 to 67 atoms): 414 to 706 s each on 16 vCPUs (AMD EPYC, Intel Xeon).", "r²SCAN+rVV10 force constants by finite differences in the DFT code, 2 runs (64 to 67 atoms): 171 to 1,628 s each on 16 vCPUs (AMD EPYC).", "r²SCAN+rVV10 force constants by finite differences in the DFT code (3 atoms): 111 s on 8 vCPUs (Intel Xeon)."]}